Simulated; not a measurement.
{"series": "A molecule breaks one of a surface atom's bonds (the proton's relay: none; the surface: α-cristobalite SiO₂(101) with 4.9 single silanols per nm²; the site: 1; the bond: to OH; the atom's end groups: (OH); the atom's bonds to the solid: 3; the reacting element: Hf)", "what_changes": "the etchant", "about": "These values are gathered from the members' own records, and the series may have further members that aren't given here. A pair of members is compared in the methods that have both. The methods disagree on it if two put it in opposite orders, each by more than any stated margin, and it's otherwise too close to tell if one is within that margin. Signs are counted likewise. A percentage is null where the mean size is within the margin. Agreement between methods doesn't show that they're right.", "quantities": [{"quantity": "the adsorption energy, in eV", "methods_and_checks": ["Plane-wave PAW DFT on slabs in VASP 6.6.1, with no zero-point terms. A learned potential proposed the structures, r²SCAN+rVV10 converged them, and any other method is a single point on those. Where 17 saddles from the same search were set against experiments, mostly for small molecules on silicon and metals, r²SCAN+rVV10's energy from the gas was off by 0.38 eV on average (70% of their mean size), and too low in 16. Against seven measured activation energies of eliminations from silanes, halodisilanes and germanes in the gas, r²SCAN+rVV10 with zero-point terms was off by 0.18 eV on average (8%), and missed our mark on the changes between like reactions (0.28 eV off, or about 100% of their mean size). On those molecules ωB97M-V (7%) and CCSD(T) (5%) met our marks. The highest step of one atom's removal didn't predict the measured activation energies of eight whole etches of Si and SiO₂, and missed our mark. Three of those, all by halogens or their atoms, had a stage for which no path to a stable product was found, and the other five were off by 0.8 eV on average (about 80%). These checks, and any counts of repeated searches, are from calculations in our DFT code, another code. The quickest 26 of 28 steps that were searched afresh in both codes had the same sort of outcome, though in one a search found only a part of the path. Their r²SCAN+rVV10 barriers and other energies differed by a mean 0.018 eV (under 2%), and by at most 0.05 eV but for two reaction energies (0.13 and 0.28 eV), whose searches probably found different products. The other 2 weren't compared. RPBE has no dispersion term, so can put a state that dispersion binds, as it does a large adsorbed molecule, far too high. The methods' agreement is therefore also counted without it. A value “on a cluster” is a hybrid's on the slab, corrected to the named method on a cluster that is cut from it, and so isn't independent of that hybrid's."], "members": [{"member": "HCl", "note": "Its own record lists a doubt. Its path starts with one bond already parted, for which no saddle was located.", "r²SCAN+rVV10": -0.52, "HSE06-D3(BJ)": -0.53, "rev-vdW-DF2": -0.49, "RPBE": -0.21, "ωB97M-V on a cluster": -0.53}, {"member": "HF", "note": "Its own record lists a doubt. Its path starts with one bond already parted, for which no saddle was located.", "r²SCAN+rVV10": -0.78, "HSE06-D3(BJ)": -0.64, "rev-vdW-DF2": -0.66, "RPBE": -0.31, "ωB97M-V on a cluster": -0.74}], "agreement": {"margin": 0.03, "all methods but RPBE and ωB97M-V on a cluster": {"on_each_member's_sign": {"agree": 2, "disagree": 0}, "on_each_pair's_order": {"agree": 1, "disagree": 0}}, "all methods": {"on_each_member's_sign": {"agree": 2, "disagree": 0}, "on_each_pair's_order": {"agree": 1, "disagree": 0}}, "HSE06-D3(BJ) against r²SCAN+rVV10": {"on_each_member's_sign": {"agree": 2, "disagree": 0}, "on_each_pair's_order": {"agree": 1, "disagree": 0}, "mean_difference": 0.065, "mean_absolute_difference_as_percent_of_the_mean_size": 11.5, "mean_absolute_difference_in_changes_between_members_as_percent_of_their_mean_size": 57.7}, "rev-vdW-DF2 against r²SCAN+rVV10": {"on_each_member's_sign": {"agree": 2, "disagree": 0}, "on_each_pair's_order": {"agree": 1, "disagree": 0}, "mean_difference": 0.075, "mean_absolute_difference_as_percent_of_the_mean_size": 11.5, "mean_absolute_difference_in_changes_between_members_as_percent_of_their_mean_size": 34.6}, "RPBE against r²SCAN+rVV10": {"on_each_member's_sign": {"agree": 2, "disagree": 0}, "on_each_pair's_order": {"agree": 1, "disagree": 0}, "mean_difference": 0.39, "mean_absolute_difference_as_percent_of_the_mean_size": 60.0, "mean_absolute_difference_in_changes_between_members_as_percent_of_their_mean_size": 61.5}, "ωB97M-V on a cluster against r²SCAN+rVV10": {"on_each_member's_sign": {"agree": 2, "disagree": 0}, "on_each_pair's_order": {"agree": 1, "disagree": 0}, "mean_difference": 0.015, "mean_absolute_difference_as_percent_of_the_mean_size": 3.8, "mean_absolute_difference_in_changes_between_members_as_percent_of_their_mean_size": 19.2}}}, {"quantity": "the reaction energy, in eV", "methods_and_checks": ["Plane-wave PAW DFT on slabs in VASP 6.6.1, with no zero-point terms. A learned potential proposed the structures, r²SCAN+rVV10 converged them, and any other method is a single point on those. Where 17 saddles from the same search were set against experiments, mostly for small molecules on silicon and metals, r²SCAN+rVV10's energy from the gas was off by 0.38 eV on average (70% of their mean size), and too low in 16. Against seven measured activation energies of eliminations from silanes, halodisilanes and germanes in the gas, r²SCAN+rVV10 with zero-point terms was off by 0.18 eV on average (8%), and missed our mark on the changes between like reactions (0.28 eV off, or about 100% of their mean size). On those molecules ωB97M-V (7%) and CCSD(T) (5%) met our marks. The highest step of one atom's removal didn't predict the measured activation energies of eight whole etches of Si and SiO₂, and missed our mark. Three of those, all by halogens or their atoms, had a stage for which no path to a stable product was found, and the other five were off by 0.8 eV on average (about 80%). These checks, and any counts of repeated searches, are from calculations in our DFT code, another code. The quickest 26 of 28 steps that were searched afresh in both codes had the same sort of outcome, though in one a search found only a part of the path. Their r²SCAN+rVV10 barriers and other energies differed by a mean 0.018 eV (under 2%), and by at most 0.05 eV but for two reaction energies (0.13 and 0.28 eV), whose searches probably found different products. The other 2 weren't compared. RPBE has no dispersion term, so can put a state that dispersion binds, as it does a large adsorbed molecule, far too high. The methods' agreement is therefore also counted without it. A value “on a cluster” is a hybrid's on the slab, corrected to the named method on a cluster that is cut from it, and so isn't independent of that hybrid's."], "members": [{"member": "HCl", "note": "Its own record lists a doubt.", "r²SCAN+rVV10": -0.36, "HSE06-D3(BJ)": -0.46, "rev-vdW-DF2": -0.33, "RPBE": -0.44, "ωB97M-V on a cluster": -0.41}, {"member": "HF", "note": "Its own record lists a doubt.", "r²SCAN+rVV10": -0.48, "HSE06-D3(BJ)": -0.48, "rev-vdW-DF2": -0.47, "RPBE": -0.66, "ωB97M-V on a cluster": -0.49}], "agreement": {"margin": 0.03, "all methods but RPBE and ωB97M-V on a cluster": {"on_each_member's_sign": {"agree": 2, "disagree": 0}, "on_each_pair's_order": {"agree": 0, "disagree": 0, "too_close_to_tell": 1}}, "all methods": {"on_each_member's_sign": {"agree": 2, "disagree": 0}, "on_each_pair's_order": {"agree": 0, "disagree": 0, "too_close_to_tell": 1}}, "HSE06-D3(BJ) against r²SCAN+rVV10": {"on_each_member's_sign": {"agree": 2, "disagree": 0}, "on_each_pair's_order": {"agree": 0, "disagree": 0, "too_close_to_tell": 1}, "mean_difference": -0.05, "mean_absolute_difference_as_percent_of_the_mean_size": 11.9, "mean_absolute_difference_in_changes_between_members_as_percent_of_their_mean_size": 83.3}, "rev-vdW-DF2 against r²SCAN+rVV10": {"on_each_member's_sign": {"agree": 2, "disagree": 0}, "on_each_pair's_order": {"agree": 1, "disagree": 0}, "mean_difference": 0.02, "mean_absolute_difference_as_percent_of_the_mean_size": 4.8, "mean_absolute_difference_in_changes_between_members_as_percent_of_their_mean_size": 16.7}, "RPBE against r²SCAN+rVV10": {"on_each_member's_sign": {"agree": 2, "disagree": 0}, "on_each_pair's_order": {"agree": 1, "disagree": 0}, "mean_difference": -0.13, "mean_absolute_difference_as_percent_of_the_mean_size": 31.0, "mean_absolute_difference_in_changes_between_members_as_percent_of_their_mean_size": 83.3}, "ωB97M-V on a cluster against r²SCAN+rVV10": {"on_each_member's_sign": {"agree": 2, "disagree": 0}, "on_each_pair's_order": {"agree": 1, "disagree": 0}, "mean_difference": -0.03, "mean_absolute_difference_as_percent_of_the_mean_size": 7.1, "mean_absolute_difference_in_changes_between_members_as_percent_of_their_mean_size": 33.3}}}]}